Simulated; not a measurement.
{"formula": "SrRu2O8", "space_group": "R-3", "property": "phonon spectrum", "method": {"name": "harmonic phonons by finite displacements in r²SCAN", "program": "The DFT code for the forces and phonopy 4.13 for the interpolation, with our own scripts for the force constants and sums", "known_error": "In our tests on crystals that r²SCAN makes magnetic metals, the highest optical frequency at Γ, without any longitudinal shift, was typically 4% from the measured one and at worst 19% (12 crystals), but it gave a stable ferromagnet (hcp Co) a large imaginary mode in two programs."}, "notes": ["Those differ slightly, which adds to the error of any difference between the runs, and can by itself fail a check.", "The force constants are from frozen waves at 4 distinct wavevectors, on a superlattice that is at least 11 Å across. The softest waves were calculated again with more k-points.", "The electrons are smeared by 0.15 eV, which weakens any anomaly that comes from the Fermi surface.", "The sums over the modes are given whether or not the crystal survives to each temperature, and leave out anharmonicity, thermal expansion, the electrons' part and the spins' part.", "The k-points can move a metal's low modes far: in our tests a denser mesh raised one by half in one metal, and made a large imaginary one real in another.", "The spectrum is that of this magnetic state, and weak moments that the real metal lacks could hide an instability.", "An instability that the Fermi surface causes between the calculated wavevectors could be missed, as could a weak one to a uniform strain.", "The Debye temperature is that of a Debye spectrum with the same mean frequency, and can lie far from the usual one, which rests on the sound waves.", "The dispersion's lines are in the reciprocal axes of the conventional cell, and run from Γ up to the wave that doubles the primitive cell. A point with * is interpolated, which is least sure for the lowest branches, and can make a real mode imaginary.", "Wavevectors q are in the reciprocal axes of the conventional cell.", "The remaining notes are on the crystal's structure and ground state.", "Without a U, r²SCAN can turn an insulating oxide or halide with moments into a metal.", "r²SCAN can give a metal moments that are too large, or that the real one lacks, and can choose the wrong order."], "caution": "Some of these results are doubtful; see the notes after them.", "structure": {"cell": {"a": 6.955, "c": 12.511}, "sites": [["Sr", "3a", 0, 0, 0], ["Ru", "6c", 0, 0, 0.3394], ["O", "6c", 0, 0, 0.202], ["O", "18f", 0.0586, 0.2556, 0.6119]], "relaxed_in": "r²SCAN", "starting_structure": "a calculated one from the Alexandria database"}, "values": {"has_imaginary_modes": false, "highest_frequency_cm-1": 932, "optical_frequencies_at_gamma_cm-1": [71, 71, 81, 81, 99, 130, 130, 132, 139, 139, 155, 166, 172, 172, 243, 243, 272, 272, 286, 311, 311, 320, 764, 862, 862, 872, 874, 874, 877, 921], "frequencies_at_zone_boundary_cm-1": {"q = (0, 0, 3/2)": [29, 29, 69, 92, 92, 93, 93, 95, 131, 137, 137, 141, 141, 159, 161, 203, 203, 230, 230, 271, 271, 300, 307, 307, 307, 764, 824, 870, 870, 872, 872, 908, 910], "q = (1/2, 0, 1/2)": [43, 52, 52, 68, 74, 89, 90, 96, 100, 118, 126, 136, 155, 159, 167, 201, 207, 231, 242, 266, 268, 288, 314, 316, 319, 790, 837, 855, 864, 873, 874, 885, 932], "q = (0, 1/2, 1)": [51, 63, 65, 71, 75, 92, 96, 98, 100, 109, 132, 137, 158, 162, 163, 216, 217, 226, 232, 264, 270, 295, 305, 317, 321, 798, 806, 857, 861, 876, 884, 894, 925]}, "dispersion_cm-1": {"(ζ, 0, 0)": {"ζ = 0": [0, 0, 0, 71, 71, 81, 81, 99, 130, 130, 133, 139, 139, 155, 166, 172, 172, 243, 243, 272, 272, 286, 311, 311, 320, 764, 862, 862, 872, 874, 874, 877, 921], "ζ = 3/4*": [34, 40, 66, 73, 80, 89, 90, 102, 116, 121, 131, 144, 151, 156, 167, 202, 206, 230, 235, 267, 271, 292, 308, 313, 316, 778, 827, 859, 866, 873, 880, 890, 926], "ζ = 3/2": [51, 63, 65, 71, 75, 92, 96, 98, 100, 109, 132, 137, 158, 162, 163, 216, 217, 226, 232, 264, 270, 295, 305, 317, 321, 798, 806, 857, 861, 876, 884, 894, 925]}, "(ζ, ζ, 0)": {"ζ = 0": [0, 0, 0, 71, 71, 81, 81, 99, 130, 130, 133, 139, 139, 155, 166, 172, 172, 243, 243, 272, 272, 286, 311, 311, 320, 764, 862, 862, 872, 874, 874, 877, 921], "ζ = 1/3*": [33, 54, 63, 72, 80, 85, 89, 94, 103, 123, 130, 134, 151, 160, 164, 209, 217, 229, 236, 262, 280, 282, 308, 318, 323, 796, 821, 849, 868, 873, 880, 891, 928], "ζ = 1/2": [51, 63, 65, 71, 75, 92, 96, 98, 100, 109, 132, 137, 158, 162, 163, 216, 217, 226, 232, 264, 270, 295, 305, 317, 321, 798, 806, 857, 861, 876, 884, 894, 925]}, "(0, 0, ζ)": {"ζ = 0": [0, 0, 0, 71, 71, 81, 81, 99, 130, 130, 133, 139, 139, 155, 166, 172, 172, 243, 243, 272, 272, 286, 311, 311, 320, 764, 862, 862, 872, 874, 874, 877, 921], "ζ = 3/4*": [24, 24, 62, 75, 75, 80, 94, 94, 135, 135, 137, 137, 137, 156, 166, 187, 187, 237, 237, 273, 273, 292, 308, 308, 314, 767, 845, 864, 864, 874, 874, 881, 927], "ζ = 3/2": [29, 29, 69, 92, 92, 93, 93, 95, 131, 137, 137, 141, 141, 159, 161, 203, 203, 230, 230, 271, 271, 300, 307, 307, 307, 764, 824, 870, 870, 872, 872, 908, 910]}}, "density_of_states": {"bin_width_cm-1": 50, "percent_of_modes": [5, 19, 13, 10, 10, 9, 9, 0, 0, 0, 0, 0, 0, 0, 0, 3, 3, 15, 3]}, "mean_frequency_cm-1": 336, "mean_frequency_by_element_cm-1": {"Sr": 111, "Ru": 254, "O": 385}, "debye_temperature_of_the_mean_frequency_K": 645, "widest_gap_cm-1": 441, "branch_groups": [{"branches": 19, "range_cm-1": [0, 243], "kinetic_energy_percent": {"O": 63, "Ru": 22, "Sr": 16}}, {"branches": 6, "range_cm-1": [261, 323], "kinetic_energy_percent": {"O": 85, "Ru": 14}}, {"branches": 8, "range_cm-1": [764, 932], "kinetic_energy_percent": {"O": 87, "Ru": 13}}], "zero_point_energy_meV_per_atom": 62.5, "vibrational_free_energy_meV_per_atom": {"50 K": 62, "100 K": 58, "200 K": 42, "298 K": 18, "600 K": -93, "1000 K": -294}, "vibrational_entropy_J_per_K_mol_atoms": {"50 K": 3.7, "100 K": 10.0, "200 K": 20.1, "298 K": 27.3, "600 K": 42.2, "1000 K": 54.2}, "isochoric_heat_capacity_J_per_K_mol_atoms": {"50 K": 6.2, "100 K": 12.0, "200 K": 16.9, "298 K": 19.4, "600 K": 22.9, "1000 K": 24.1}, "isochoric_specific_heat_at_298_K_J_per_g_K": 0.51, "mean_on_site_force_constant_N_per_m": {"Sr": 74, "Ru": 908, "O": 232}, "rms_displacement_along_one_axis_at_298_K_Å": {"Sr": 0.13, "Ru": 0.129, "O": 0.168}, "rms_displacement_along_one_axis_at_0_K_Å": {"Sr": 0.047, "Ru": 0.043, "O": 0.076}, "rms_displacement_by_axis_at_298_K_Å": {"Sr": {"c": 0.145, "perpendicular to c": 0.121}, "Ru": {"c": 0.141, "perpendicular to c": 0.122}, "O": {"c": 0.182, "perpendicular to c": 0.161}}}, "ground_state": {"method": "r²SCAN", "program": "dft", "energy_above_hull_meV_per_atom": 84, "magnetic_order": "ferromagnetic"}, "notes_on_the_results": {"notes": ["The zone's boundary is listed only where a wave doubles the cell. The softest mode there has 43% of its kinetic energy on Ru, 30% on O and 27% on Sr, and moves the atoms mostly perpendicular to c.", "It's calculated as a metal, without LO–TO splitting, so if the real crystal has a gap, the top of each band of modes may be too low.", "The forces are those of its calculated ferromagnetic order at 0 K.", "The remaining notes are on the crystal's structure and ground state.", "The crystal's relaxation began in space group C2/c with 22 atoms in the primitive cell, and didn't keep that symmetry, though it ended within 0.03 Å of some that it had lacked.", "The ground state leaves out spin–orbit coupling, which is strong on Ru, and can change or remove the moments, and with them the order and any gap."]}, "run_times": {"this_property": ["r²SCAN single point, 79 runs (spin-polarised): from 16 s (11 atoms, 400 k-points) to 4.0 min (22 atoms, 500 k-points) on 16 vCPUs (AMD EPYC), summing to 2.4 h.", "r²SCAN single point (22 atoms, 500 k-points, spin-polarised): 7.9 min on 16 vCPUs (AMD EPYC).", "phonopy, phonon spectrum and thermal properties from given force constants (11 atoms): 2 s on 4 vCPUs (Intel Xeon).", "phonopy, phonon density of states from given force constants (11 atoms): 2 s on 4 vCPUs (Intel Xeon).", "phonopy, phonon dispersion from given force constants (11 atoms): 1 s on 4 vCPUs (Intel Xeon).", "Together these used 41 vCPU-hours."]}}